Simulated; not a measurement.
{"formula": "SrGaAl", "space_group": "P4/nmm", "property": "relaxed structure and formation energy", "method": {"name": "r²SCAN", "program": "dft", "known_error": "On alloys and other crystals with few anions or none in our tests, it missed measured formation enthalpies by 0.05 eV per atom and volumes by 1.5% on average. Its competing phases and elements may have used any of our builds. Put on one zero, their energies agreed within 0.13 meV per atom in nine of ten, but about one magnetic run in fifty ended in another state."}, "notes": ["A learned potential took the relaxation's first steps, and DFT finished it. No distortion of lower symmetry was looked for, except any that an order of spins or orbitals brings, so the crystal may be unstable against one.", "The hull is built from a list of measured and predicted phases of these elements, in the same method. Most of those were relaxed by a learned potential and then loosely by DFT, which in a few left the potential's cell as it was.", "The states at the Fermi level are averaged over about 0.1 eV.", "The formation energy is relative to fcc Sr (ferromagnetic in r²SCAN, unlike the real metal; the moments lower that metal by about 8 meV per Sr atom), α-Ga and fcc Al."], "structure": {"origin_choice": 2, "cell": {"a": 4.385, "c": 7.754}, "sites": [["Sr", "2c", 0.25, 0.25, 0.3267], ["Ga", "2c", 0.25, 0.25, 0.7939], ["Al", "2a", 0.75, 0.25, 0]], "relaxed_in": "r²SCAN", "before_relaxation": {"source": "a calculated one from the Alexandria database", "space_group": "P4/nmm", "origin_choice": 2, "cell": {"a": 4.403, "c": 7.839}, "sites": [["Sr", "2c", 0.25, 0.25, 0.3271], ["Ga", "2c", 0.25, 0.25, 0.7917], ["Al", "2a", 0.75, 0.25, 0]]}}, "values": {"formation_energy_eV_per_atom": -0.456, "energy_above_hull_meV_per_atom": 0, "cohesive_energy_eV_per_atom": 3.2, "band_gap_eV": 0.0, "states_at_fermi_level_per_eV_per_atom": 0.19, "unenhanced_sommerfeld_coefficient_mJ_per_K2_per_mol_of_atoms": 0.45, "density_g_per_cm3": 4.11, "volume_Å3_per_atom": 24.85, "magnetic_order": "none", "dimensions_of_bonding": 3, "is_polar": false, "nearest_neighbours_Å": {"Ga–Al": 2.71, "Sr–Ga": 3.24}, "neighbours": {"Sr": "5 Ga (4 at 3.24 and 1 at 3.62 Å), 4 Al at 3.35 Å and 4 Sr at 4.10 Å", "Ga": "4 Al at 2.71 Å and 5 Sr (4 at 3.24 and 1 at 3.62 Å)", "Al": "4 Ga at 2.71 Å, 4 Al at 3.10 Å and 4 Sr at 3.35 Å [distorted cuboctahedron]"}, "lowest_mixture_of_other_formulas": [{"formula": "Sr2Ga3Al", "space_group": "P-6m2", "share_of_atoms": 0.667, "formation_energy_eV_per_atom": -0.527, "structure_is_from": "the Materials Project"}, {"formula": "SrAl2", "space_group": "Imma", "share_of_atoms": 0.333, "formation_energy_eV_per_atom": -0.3, "structure_is_from": "the Materials Project"}], "energy_above_that_mixture_meV_per_atom": -4}, "notes_on_the_results": {"notes": ["Another structure of this formula, one from the Materials Project in space group P-6m2, lies 3 meV per atom below the crystal, which counts as a tie, and its volume is about 8% larger.", "The relaxed crystal is itself among the listed phases, one from Alexandria.", "No moments survive from a start with parallel spins.", "It has no gap, as the valence and conduction bands overlap, by at least 0.65 eV."]}, "run_times": {"relaxation_and_ground_state": ["The learned potential PET-MAD, first guess at the structure, which DFT may not use (6 atoms): 11 s on 4 vCPUs (AMD EPYC).", "r²SCAN single point, 4 runs (6 atoms): from 5 s (192 k-points, light settings) to 11 s (576 k-points) on 4 vCPUs (AMD EPYC), summing to 34 s.", "r²SCAN relaxation (6 atoms, 294 k-points, 4 steps): 11 s on 4 vCPUs (AMD EPYC).", "r²SCAN single point with band energies, 3 runs (6 atoms, 294 k-points): from 9 s (bands at 31 k-points) to 13 s (bands at 160 k-points) on 4 vCPUs (AMD EPYC), summing to 32 s.", "r²SCAN single point with band energies (6 atoms, 294 k-points, bands at 470 k-points): 8 s on 16 vCPUs (AMD EPYC).", "Together these used 8.0 vCPU-minutes."]}}